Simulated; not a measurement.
{"formula": "Gd3Cu2CmO8", "space_group": "P4mm", "property": "relaxed structure and formation energy", "method": {"name": "r²SCAN+U (U = 3 eV on Cu)", "program": "dft", "known_error": "On oxides, oxysalts and halides of mono- and divalent Cu in our tests, each left out of the fit of its elements' energies, it missed measured formation enthalpies by 0.02 eV per atom on average."}, "notes": ["DFT took every step of the relaxation. No distortion of lower symmetry was looked for, except any that an order of spins or orbitals brings, so the crystal may be unstable against one.", "The values with spin–orbit coupling rest on a further run, with no atom moved and the spins started along c. All the others leave it out. With Pa to Cm we haven't tested the coupling's effect on the formation energy against measurement, and it can differ much between functionals and between programs.", "The hull is built from a list of measured and predicted phases of these elements, in the same method. Most of those were relaxed by a learned potential and then loosely by DFT, which in a few left the potential's cell as it was.", "The energies of the metals with a U, and of O₂, F₂ and Cl₂, each have a shift that is fitted to measured formation enthalpies.", "The density takes Cm's mass number as 247.", "A label such as Gd1 counts that element's sites, in the structure's order.", "Our list of phases has no other structure of this formula, so none was compared.", "Nearly all the compounds of Cm from which the hull is built are copies of like elements' compounds, so a missing competing phase is likelier than usual.", "Curium has no stable isotope, so this crystal is radioactive.", "Its gap is called direct or indirect in the zone of the magnetic cell, which is twice as large as the crystal's primitive cell and folds its bands.", "In our tests on ten oxides and oxychlorides of divalent Cu, the gap in r²SCAN with a U missed measured ones by 0.4 eV on average, and was from 1.0 too narrow to 0.4 too wide.", "r²SCAN+U can choose the wrong magnetic order, or give one to a crystal that really has none."], "caution": "Some of these results are doubtful; see the notes after them.", "values": {"formation_energy_eV_per_atom": -2.909, "energy_above_hull_meV_per_atom": 7, "band_gap_eV": 0.08, "gap_is_direct": false, "least_direct_gap_eV": 0.43, "density_g_per_cm3": 8.94, "volume_Å3_per_atom": 12.93, "magnetic_order": "antiferromagnetic", "kind_of_order_is_decided_in_this_method": true, "net_moment_μB_per_formula_unit": 0.0, "formation_energy_with_spin_orbit_eV_per_atom": -2.905, "band_gap_with_spin_orbit_eV": 0.0, "dimensions_of_bonding": 3, "is_polar": true, "nearest_neighbours_Å": {"Cu–O": 1.95, "Gd–O": 2.28, "Cm–O": 2.31}, "neighbours": {"Gd1, Gd2 and Gd3": "8 O (4 at 2.28 and 4 at 2.62 to 2.64 Å) [GdO₈ cube]", "Cu1 and Cu2": "4 O at 1.95 Å [CuO₄ square]", "Cm": "8 O (4 at 2.31 and 4 at 2.67 Å) [CmO₈ cube]", "O1": "2 Cu at 1.95 Å (180° apart) and 4 Gd (2 at 2.63 and 2 at 2.64 Å)", "O2": "4 Gd at 2.28 Å", "O3": "2 Cu at 1.95 Å (180° apart), 2 Gd at 2.62 Å and 2 Cm at 2.67 Å", "O4": "2 Gd at 2.28 Å and 2 Cm at 2.31 Å"}, "shortest_distances_of_other_pairs_Å": {"Gd–Cu": 3.27, "Cu–Cm": 3.3, "Gd–Gd": 3.55, "Gd–Cm": 3.59, "Cu–Cu": 3.9, "Cm–Cm": 3.9}, "lowest_mixture_of_other_formulas": [{"formula": "Gd2O3", "space_group": "Ia-3", "share_of_atoms": 0.536, "formation_energy_eV_per_atom": -3.81, "structure_is_from": "the Materials Project"}, {"formula": "CuCm2O4", "space_group": "Cmce", "share_of_atoms": 0.25, "formation_energy_eV_per_atom": -2.802, "structure_is_by_analogy": true}, {"formula": "CuO", "space_group": "C2/c", "share_of_atoms": 0.214, "formation_energy_eV_per_atom": -0.813, "structure_is_from": "the Materials Project"}], "energy_above_that_mixture_meV_per_atom": 7}, "structure": {"cell": {"a": 3.897, "c": 11.918}, "sites": [["Gd", "1a", 0, 0, 0], ["Gd", "1a", 0, 0, 0.2975], ["Gd", "1b", 0.5, 0.5, 0.4958], ["Cu", "1a", 0, 0, 0.6438], ["Cu", "1b", 0.5, 0.5, 0.1481], ["Cm", "1b", 0.5, 0.5, 0.7968], ["O", "2c", 0.5, 0, 0.1477], ["O", "2c", 0.5, 0, 0.3961], ["O", "2c", 0.5, 0, 0.6434], ["O", "2c", 0.5, 0, 0.9002]], "relaxed_in": "r²SCAN+U (U = 3 eV on Cu)", "before_relaxation": {"source": "a guess, made by putting other elements into another crystal's structure, with its cell estimated from like compounds, by learned potentials and a fit to DFT's volumes", "space_group": "P4mm", "cell": {"a": 3.915, "c": 12.077}, "sites": [["Gd", "1a", 0, 0, 0], ["Gd", "1a", 0, 0, 0.2983], ["Gd", "1b", 0.5, 0.5, 0.4954], ["Cu", "1a", 0, 0, 0.6435], ["Cu", "1b", 0.5, 0.5, 0.1495], ["Cm", "1b", 0.5, 0.5, 0.7977], ["O", "2c", 0.5, 0, 0.1498], ["O", "2c", 0.5, 0, 0.397], ["O", "2c", 0.5, 0, 0.6446], ["O", "2c", 0.5, 0, 0.9025]]}}, "notes_on_the_results": {"notes": ["Through its 8 O, Gd1 shares a face with 1 Gd, edges with 4 Gd, 4 Cu and 4 Cm, and corners with 4 Gd. Through its 8 O, Gd2 shares a face with 1 Gd, edges with 8 Gd and 4 Cu, and corners with 4 Gd. Through its 8 O, Gd3 shares a face with 1 Cm, edges with 8 Gd and 4 Cu, and corners with 4 Cm. Through its 4 O, Cu1 shares edges with 4 Gd and 4 Cm, and corners with 4 Cu (Cu–O–Cu 180°). Through its 4 O, Cu2 shares edges with 8 Gd, and corners with 4 Cu (Cu–O–Cu 180°). Through its 8 O, Cm shares a face with 1 Gd, edges with 4 Gd, 4 Cu and 4 Cm, and corners with 4 Gd.", "The formation energy is relative to ferromagnetic hcp Gd, Cu's fitted energy, antiferromagnetic distorted double hcp Cm and O₂'s fitted energy.", "The relaxed crystal is itself among the listed phases, one built by analogy with a form of La₃NdCu₂O₈.", "Occupations of the d shells' natural orbitals, out of 1 for each spin, with U = 3 eV on Cu: Cu1, majority 1.00 × 3, 0.97 × 2 and minority 1.00 × 3, 0.97, 0.45; Cu2, majority 1.00 × 3, 0.98, 0.97 and minority 1.00 × 3, 0.97, 0.45.", "The electrons with a U may settle in several states, and this is the lowest that a search found in this cell.", "With spin–orbit coupling it has no gap, as the valence and conduction bands overlap by at least 0.03 eV."]}, "run_times": {"relaxation_and_ground_state": ["r²SCAN+U single point, 22 runs (spin-polarised): from 75 s (14 atoms, 50 k-points) to 5.2 min (14 atoms, 144 k-points, light settings) on 4 vCPUs (Intel Xeon), summing to 51 min.", "r²SCAN+U single point, 33 runs (spin-polarised): from 59 s (28 atoms, 72 k-points, light settings) to 15 min (28 atoms, 400 k-points) on 16 vCPUs, summing to 2.2 h.", "r²SCAN+U relaxation, 6 runs (spin-polarised): from 4.2 min (14 atoms, 196 k-points, 6 steps) to 23 min (28 atoms, 100 k-points, 7 steps) on 16 vCPUs, summing to 70 min.", "r²SCAN+U search for the lowest filling of the orbitals (28 atoms, 9 k-points, spin-polarised, light settings): 60 s on 4 vCPUs (Intel Xeon).", "r²SCAN+U single point with band energies, 3 runs (28 atoms, spin-polarised): from 3.7 min (72 k-points, bands at 10 k-points) to 15 min (400 k-points, bands at 10 k-points) on 16 vCPUs (Intel Xeon), summing to 31 min.", "r²SCAN+U+SOC single point with band energies (28 atoms, 72 k-points, bands at 10 k-points): 23 min on 16 vCPUs (Intel Xeon).", "Together these used 72 vCPU-hours."]}}